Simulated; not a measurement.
{"formula": "C12H18CdN10O10P2", "space_group": "P-1", "property": "refractive index and optical absorption", "method": {"name": "r²SCAN+rVV10 by independent particles, moved to HSE06's gap, without excitons, local fields, phonons or spin–orbit coupling", "program": "dft", "known_error": "In our tests on three crystals of molecules or rare-gas atoms the refractive index was 6 to 9% too high, partly because their relaxed cells are denser than the measured ones."}, "notes": ["Local fields, which are strong in a molecule or a molecular ion, would lower the index most along its bonds, and can halve the birefringence, though they hardly changed a carbonate's.", "The onsets rest on HSE06's gap, which is too narrow in such crystals, and leave out excitons, which lower a real edge and so take back much of that error, or reverse it. In our two tests, that gap lay 0.3 and 0.4 eV above the measured edge of absorption.", "Coordinates of k are in the reciprocal axes of the conventional cell.", "The remaining notes are on the crystal's structure and ground state.", "In a crystal of molecules, the gap in r²SCAN+rVV10 was typically 35 to 45% narrower than by G₀W₀ in our tests."], "values": {"refractive_index_at_long_wavelengths": 1.73, "electronic_permittivity": 2.98, "refractive_index_at_589_nm": 1.77, "refractive_index_at_589_nm_by_polarisation": {"at 19° from a": 1.53, "at 19° from c": 1.79, "at 23° from b": 1.95}, "birefringence_at_long_wavelengths": 0.369, "birefringence_at_589_nm": 0.423, "abbe_number": 23, "onset_of_direct_absorption_at_1_per_μm_eV": 4.37, "onset_above_band_gap_eV": 0.07, "onset_of_direct_absorption_at_10_per_μm_eV": 4.55, "direct_absorption_at_589_nm_per_μm": 0, "efficiency_of_an_ideal_solar_cell_0.5_μm_thick_by_direct_absorption_percent": 0.0}, "structure": {"cell": {"a": 6.809, "b": 9.15, "c": 9.431, "alpha": 100.31, "beta": 106.43, "gamma": 107.89}, "sites": [["Cd", "1a", 0, 0, 0], ["C", "2i", 0.2165, 0.6687, 0.3921], ["C", "2i", 0.2176, 0.4042, 0.4099], ["C", "2i", 0.2457, 0.8231, 0.461], ["C", "2i", 0.2494, 0.5675, 0.4836], ["C", "2i", 0.3108, 0.6261, 0.6437], ["C", "2i", 0.3398, 0.7825, 0.7075], ["P", "2i", 0.379, 0.249, 0.8884], ["O", "2i", 0.1387, 0.8283, 0.1087], ["O", "2i", 0.2489, 0.3564, 0.8907], ["O", "2i", 0.3031, 0.0991, 0.935], ["O", "2i", 0.3771, 0.1931, 0.7185], ["O", "2i", 0.369, 0.6531, 0.0076], ["N", "2i", 0.146, 0.194, 0.2387], ["N", "2i", 0.1588, 0.3438, 0.2573], ["N", "2i", 0.1941, 0.162, 0.3725], ["N", "2i", 0.24, 0.2932, 0.4824], ["N", "2i", 0.3063, 0.8753, 0.6153], ["H", "2i", 0.0006, 0.7482, 0.1057], ["H", "2i", 0.1703, 0.6266, 0.2684], ["H", "2i", 0.201, 0.767, 0.0518], ["H", "2i", 0.2228, 0.9085, 0.3981], ["H", "2i", 0.3292, 0.9932, 0.6634], ["H", "2i", 0.3254, 0.2505, 0.6413], ["H", "2i", 0.3354, 0.5512, 0.7184], ["H", "2i", 0.323, 0.5318, 0.967], ["H", "2i", 0.3912, 0.8377, 0.8303]], "relaxed_in": "r²SCAN+rVV10", "starting_structure": "a measured one from the Crystallography Open Database"}, "ground_state": {"method": "r²SCAN+rVV10", "program": "dft", "energy_above_hull_meV_per_atom": 193, "magnetic_order": "none"}, "notes_on_the_results": {"notes": ["Every transition is moved up by 0.93 eV, which makes the least direct gap 4.31 eV, as in HSE06. That is also its band gap, to within 0.02 eV.", "The transition across r²SCAN+rVV10's least direct gap, at the zone-boundary point k = (0.5, −0.5, 0), is weak: its Kane energy 2|p|²/m is 0.02 eV, as a mean over polarisations. The first transition at that point whose mean Kane energy is 1 eV or more lies 0.49 eV higher.", "Some polarisation reaches 1 per μm at 4.35 eV, and at 4.54 eV all of them do, a spread of 0.19 eV. The first polarisation lies at 15° from b and the last at 19° from c, 89° apart.", "Up to 11 eV, the mean ε₂, smoothed by 0.1 eV, has 5 peaks, of which the lowest in energy and the most prominent are 5.4 at 4.8 eV, 1.3 at 6.1 eV, 2.3 at 6.7 eV and 2.1 at 8.1 eV."]}, "run_times": {"this_property": ["HSE06 single point with band energies (53 atoms, 12 k-points, bands at 6 k-points): 39 s on 16 vCPUs (Intel Xeon).", "r²SCAN+rVV10 single point with independent-particle optics (53 atoms, 36 k-points, 229 bands, k·p interpolation between the k-points): 59 s on 16 vCPUs (Intel Xeon).", "r²SCAN+rVV10 single point with independent-particle optics (53 atoms, 36 k-points, 1 k-point for the optics, 74 empty bands): 34 s on 16 vCPUs (Intel Xeon).", "Together these used 35 vCPU-minutes."]}}